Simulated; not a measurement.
{"series": "Permittivity and gap: perovskite CaTiO₃ with n times 1 La for Ca and 1 Ga for Ti, with its cations in a quasi-random order, stress-free", "what_changes": "the share", "about": "These values are gathered from the members' own records, and the series may have further members that aren't given here. A pair of members is compared in the methods that have both. The methods disagree on it if two put it in opposite orders, each by more than any stated margin, and it's otherwise too close to tell if one is within that margin. Signs are counted likewise. A percentage is null where the mean size is within the margin. Agreement between methods doesn't show that they're right.", "quantities": [{"quantity": "1000 over the mean static permittivity", "methods_and_checks": [{"for": ["n = 0"], "about": "DFT in VASP at 0 K, in small ordered cells, from structures that the learned potential PET-MAD proposed. Each functional has its own relaxations. A ferroelectric cell's permittivity is that of one frozen domain. So a dopant or strain that makes it more polar can lower it here, and yet raise it at room temperature, by bringing the Curie point nearer. No such permittivity has a check against measurements. Of the checks against measurements that bear on such cells, r²SCAN+rVV10 passed 2 and missed 2, as the members' records say. Undoped CaTiO₃'s permittivity in r²SCAN+rVV10 is about 290 to 590 along its axes, against a measured 170 at room temperature (quoted by Železný and others)."}, {"for": ["n = 1 in 8 formula units, Ca₇LaTi₇GaO₂₄", "n = 2 in 8 formula units, Ca₆La₂Ti₆Ga₂O₂₄", "n = 4 in 8 formula units, Ca₄La₄Ti₄Ga₄O₂₄"], "about": "DFT in VASP at 0 K, in small ordered cells, from structures that the learned potential PET-MAD proposed. Each functional has its own relaxations. A ferroelectric cell's permittivity is that of one frozen domain. So a dopant or strain that makes it more polar can lower it here, and yet raise it at room temperature, by bringing the Curie point nearer. No such permittivity has a check against measurements. Of the checks against measurements that bear on such cells, r²SCAN+rVV10 passed 2 and missed 3, as the members' records say. It missed the check of changes with doping and alloying. A doped cell is one arrangement in one shape of cell, either of which can decide the sign of a change. Undoped CaTiO₃'s permittivity in r²SCAN+rVV10 is about 290 to 590 along its axes, against a measured 170 at room temperature (quoted by Železný and others)."}], "members": [{"member": "n = 0", "note": "In PBEsol a direction is too flat to resolve, so the value may be as low as 0. Its own record lists a doubt.", "r²SCAN+rVV10": 2.0, "LDA": 5.2}, {"member": "n = 1 in 8 formula units, Ca₇LaTi₇GaO₂₄", "note": "By formal charges, its ions' shifts give a polarisation in µC/cm² of 3.8 in r²SCAN+rVV10, 4.7 in PBEsol and 1.7 in the LDA. Its own record lists a doubt.", "r²SCAN+rVV10": 6.0, "LDA": 7.5}, {"member": "n = 2 in 8 formula units, Ca₆La₂Ti₆Ga₂O₂₄", "note": "As the cell repeats, its added La and Ga atoms form endless rows of sites under 4 Å apart. By formal charges, its ions' shifts give a polarisation in µC/cm² of 2.2 in r²SCAN+rVV10, 2.5 in PBEsol and 1.1 in the LDA. Its own record lists a doubt.", "r²SCAN+rVV10": 5.0, "LDA": 9.6}, {"member": "n = 4 in 8 formula units, Ca₄La₄Ti₄Ga₄O₂₄", "note": "As the cell repeats, its added La and Ga atoms form an endless network of sites under 4 Å apart. By formal charges, its ions' shifts give a polarisation in µC/cm² of 1 in r²SCAN+rVV10, 1.5 in PBEsol and 0.9 in the LDA. Its own record lists a doubt.", "r²SCAN+rVV10": 15.6, "LDA": 19.2}], "agreement": {"margin": 0.4, "all methods": {"on_each_member's_sign": {"agree": 3, "disagree": 0, "too_close_to_tell": 1}, "on_each_pair's_order": {"agree": 5, "disagree": 1}}, "LDA against r²SCAN+rVV10": {"on_each_member's_sign": {"agree": 4, "disagree": 0}, "on_each_pair's_order": {"agree": 5, "disagree": 1}, "mean_difference": 3.22, "mean_absolute_difference_as_percent_of_the_mean_size": 45.1, "mean_absolute_difference_in_changes_between_members_as_percent_of_their_mean_size": 23.2}}}, {"quantity": "the permittivity between fields of ±1 MV/cm along the most polarisable axis", "methods_and_checks": [{"for": ["n = 0"], "about": "DFT in VASP at 0 K, in small ordered cells, from structures that the learned potential PET-MAD proposed. Each functional has its own relaxations. Of the checks against measurements that bear on such cells, r²SCAN+rVV10 passed none and missed 1, as the members' records say."}, {"for": ["n = 1 in 8 formula units, Ca₇LaTi₇GaO₂₄", "n = 2 in 8 formula units, Ca₆La₂Ti₆Ga₂O₂₄", "n = 4 in 8 formula units, Ca₄La₄Ti₄Ga₄O₂₄"], "about": "DFT in VASP at 0 K, in small ordered cells, from structures that the learned potential PET-MAD proposed. Each functional has its own relaxations. Of the checks against measurements that bear on such cells, r²SCAN+rVV10 passed none and missed 1, as the members' records say. A doped cell is one arrangement in one shape of cell, either of which can decide the sign of a change."}], "members": [{"member": "n = 0", "note": "Its own record lists a doubt.", "r²SCAN+rVV10": 191.0, "LDA": 149.0}, {"member": "n = 1 in 8 formula units, Ca₇LaTi₇GaO₂₄", "note": "Its own record lists a doubt.", "r²SCAN+rVV10": 126.0, "LDA": 101.0}, {"member": "n = 2 in 8 formula units, Ca₆La₂Ti₆Ga₂O₂₄", "note": "As the cell repeats, its added La and Ga atoms form endless rows of sites under 4 Å apart. The field switches it in r²SCAN+rVV10 and PBEsol. Its own record lists a doubt.", "r²SCAN+rVV10": 124.0, "LDA": 98.0}, {"member": "n = 4 in 8 formula units, Ca₄La₄Ti₄Ga₄O₂₄", "note": "As the cell repeats, its added La and Ga atoms form an endless network of sites under 4 Å apart. Its own record lists a doubt.", "r²SCAN+rVV10": 66.6, "LDA": 58.8}], "agreement": {"margin": 4.5, "all methods": {"on_each_member's_sign": {"agree": 4, "disagree": 0}, "on_each_pair's_order": {"agree": 5, "disagree": 0, "too_close_to_tell": 1}}, "LDA against r²SCAN+rVV10": {"on_each_member's_sign": {"agree": 4, "disagree": 0}, "on_each_pair's_order": {"agree": 5, "disagree": 0, "too_close_to_tell": 1}, "mean_difference": -25.2, "mean_absolute_difference_as_percent_of_the_mean_size": 19.9, "mean_absolute_difference_in_changes_between_members_as_percent_of_their_mean_size": 27.6}}}, {"quantity": "the gap, in eV", "methods_and_checks": [{"for": ["n = 0"], "about": "DFT in VASP at 0 K, in small ordered cells, from structures that the learned potential PET-MAD proposed. Each functional has its own relaxations, but for the hybrids and any G₀W₀, which are on the r²SCAN+rVV10 structures. Of the checks against measurements that bear on such cells, HSE06 passed 1 and missed none, as the members' records say."}, {"for": ["n = 1 in 8 formula units, Ca₇LaTi₇GaO₂₄", "n = 2 in 8 formula units, Ca₆La₂Ti₆Ga₂O₂₄", "n = 4 in 8 formula units, Ca₄La₄Ti₄Ga₄O₂₄"], "about": "DFT in VASP at 0 K, in small ordered cells, from structures that the learned potential PET-MAD proposed. Each functional has its own relaxations, but for the hybrids and any G₀W₀, which are on the r²SCAN+rVV10 structures. Of the checks against measurements that bear on such cells, HSE06 passed 1 and missed none, as the members' records say. A doped cell is one arrangement in one shape of cell, either of which can decide the sign of a change."}], "members": [{"member": "n = 0", "note": "Its own record lists a doubt.", "r²SCAN+rVV10": 2.84, "LDA": 2.42, "HSE06": 3.97, "dielectric-dependent hybrid": 3.86}, {"member": "n = 1 in 8 formula units, Ca₇LaTi₇GaO₂₄", "note": "Its own record lists a doubt.", "r²SCAN+rVV10": 2.77, "LDA": 2.39, "HSE06": 3.95, "dielectric-dependent hybrid": 3.93}, {"member": "n = 2 in 8 formula units, Ca₆La₂Ti₆Ga₂O₂₄", "note": "As the cell repeats, its added La and Ga atoms form endless rows of sites under 4 Å apart. Its own record lists a doubt.", "r²SCAN+rVV10": 2.68, "LDA": 2.29, "HSE06": 3.85, "dielectric-dependent hybrid": 3.89}, {"member": "n = 4 in 8 formula units, Ca₄La₄Ti₄Ga₄O₂₄", "note": "As the cell repeats, its added La and Ga atoms form an endless network of sites under 4 Å apart. Its own record lists a doubt.", "r²SCAN+rVV10": 3.04, "LDA": 2.68, "HSE06": 4.23, "dielectric-dependent hybrid": 4.36}], "agreement": {"margin": 0.02, "all methods": {"on_each_member's_sign": {"agree": 4, "disagree": 0}, "on_each_pair's_order": {"agree": 4, "disagree": 2}}, "LDA against r²SCAN+rVV10": {"on_each_member's_sign": {"agree": 4, "disagree": 0}, "on_each_pair's_order": {"agree": 6, "disagree": 0}, "mean_difference": -0.387, "mean_absolute_difference_as_percent_of_the_mean_size": 13.7, "mean_absolute_difference_in_changes_between_members_as_percent_of_their_mean_size": 16.5}, "HSE06 against r²SCAN+rVV10": {"on_each_member's_sign": {"agree": 4, "disagree": 0}, "on_each_pair's_order": {"agree": 5, "disagree": 0, "too_close_to_tell": 1}, "mean_difference": 1.17, "mean_absolute_difference_as_percent_of_the_mean_size": 41.2, "mean_absolute_difference_in_changes_between_members_as_percent_of_their_mean_size": 16.5}, "dielectric-dependent hybrid against r²SCAN+rVV10": {"on_each_member's_sign": {"agree": 4, "disagree": 0}, "on_each_pair's_order": {"agree": 4, "disagree": 2}, "mean_difference": 1.18, "mean_absolute_difference_as_percent_of_the_mean_size": 41.6, "mean_absolute_difference_in_changes_between_members_as_percent_of_their_mean_size": 82.6}}}]}